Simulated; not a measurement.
{"formula": "Nb2SiTe4", "space_group": "P2_1/c", "property": "point defect", "of": {"defect": "As on Te's site", "site": ["Te", "4e", 0.3845, 0.5176, 0.6188]}, "method": {"name": "r²SCAN+rVV10 supercell at one k-point, searched from several starting structures in PBEsol, corrected for its size, and set against HSE06's band edges", "program": "VASP 6.6.1, with our DFT code for the band edges and the permittivity, and pydefect 0.10.1 for the correction", "known_error": "Twenty-four acceptors' levels were 0.26 eV from measured ones on average, and mostly too deep; formation energies were 0.5 eV off for Schottky and Frenkel pairs, nearly all in halides, and a like calculation of neutral oxygen vacancies was 0.8 eV off."}, "caution": "Some of these results are doubtful; see the notes after them.", "structure": {"cell": {"a": 6.36, "b": 7.924, "c": 15.003, "beta": 106.88}, "sites": [["Nb", "4e", 0.1466, 0.0367, 0.2497], ["Nb", "4e", 0.3536, 0.7124, 0.2501], ["Si", "4e", 0.2499, 0.1255, 0.7503], ["Te", "4e", 0.0631, 0.2347, 0.881], ["Te", "4e", 0.1156, 0.733, 0.8808], ["Te", "4e", 0.3845, 0.5176, 0.6188], ["Te", "4e", 0.4362, 0.017, 0.6193]], "relaxed_in": "r²SCAN+rVV10", "starting_structure": "a calculated one from the Materials Project"}, "values": {"host_band_gap_eV": 0.38, "stable_charges": [0, -1], "transition_levels": [{"charges": "0/-1", "above_valence_band_eV": 0.09, "below_conduction_band_eV": 0.29}], "formation_energy_with_fermi_level_at_valence_band_top_eV": {"+1": 1.05, "0": 0.61, "-1": 0.7}, "formation_energy_with_fermi_level_in_mid_gap_eV": 0.51, "growth_for_these_energies": {"favours_the_defect": "most", "chemical_potentials_from_elements_at_0_K_eV": {"As": -0.07, "Te": -0.06}, "in_equilibrium_with": ["solid NbAs₂ from the Materials Project", "solid SiAs₂ from the Materials Project", "solid NbSiAs from the Materials Project"]}, "unpaired_electrons": {"0": 1, "-1": 0}}, "ground_state": {"method": "r²SCAN+rVV10", "program": "our DFT code", "energy_above_hull_meV_per_atom": 0, "magnetic_order": "none"}, "notes_on_the_results": {"notes": ["Charges from +1 to −1 were calculated, in a supercell of 56 atoms whose images lie 10.2 Å apart. There, at one mean-value k-point, away from Γ, VASP relaxed ten defect structures with PBEsol, and then, with r²SCAN+rVV10, the best at each charge that the defect held. A relaxation stops, often at its first step in the second functional, once it is predicted to gain under 4 meV more in the first or 8 meV in the second, and that gain is counted. One that runs out of steps may have up to 50 meV left. The size correction (after Kumagai and Oba) uses a static permittivity of 9 to 23 by axis, from our DFT code's perturbation theory with r²SCAN. That functional gives this crystal a direct gap of only 0.41 eV, so the permittivity is a rough one, from a coarse k-mesh that avoids the points of high symmetry. Of three sites it is on the one that is lowest at a charge of −1, by 0.00 and 0.01 eV in PBEsol. Its other charges were started only there, and on another site its levels may differ. Of the four sites that Te has, only three were calculated.", "Aligned by the mean electrostatic potential, HSE06's valence-band top lies 0.13 eV below r²SCAN+rVV10's, and its conduction-band bottom 0.06 eV above r²SCAN+rVV10's, whose gap is 0.19 eV with the supercell's settings. These values leave out spin–orbit coupling, which hardly changes the ground state's gap. Unless it is said below, a deep level stays put while those edges move, so its depth changes by that edge's shift.", "No positive state was found to be stable in the gap (though the crossing (+1/0) lies only 0.43 eV inside the valence band).", "At a charge of −1, it has 1 Si at 2.46 Å and 3 Nb at 2.69 to 2.82 Å, where Te had 1 Si at 2.71 Å and 3 Nb at 2.84 to 2.95 Å. At a charge of 0, with one unpaired electron and 81% of the atoms' spin on seven Nb, it has 1 Si at 2.46 Å and 3 Nb at 2.67 to 2.80 Å, where Te had 1 Si at 2.71 Å and 3 Nb at 2.84 to 2.95 Å.", "At a charge of +1, where it isn't stable, the last carriers may be the band's own, which only so small a cell holds near the defect. Only the nearest neighbours are listed, so longer bonds may be left out.", "The remaining notes are on the crystal's structure and ground state.", "The ground state's band edges weren't searched for again with spin–orbit coupling, so its gap with that may be too wide.", "In r²SCAN+rVV10, a gap as narrow as this crystal's is often half the real one, or less."]}, "run_times": {"this_property": ["Our DFT code, r²SCAN single point (28 atoms, 18 k-points): 20 s on 4 vCPUs (AMD EPYC).", "Our DFT code, r²SCAN single point (28 atoms, 60 k-points): 23 s on 16 vCPUs (AMD EPYC).", "Our DFT code, r²SCAN single point with band energies, 2 runs (28 atoms, 36 k-points): 29 s (bands at 26 k-points) and 50 s (bands at 92 k-points) on 16 vCPUs (AMD EPYC).", "Our DFT code, HSE06 single point with band energies, 3 runs (28 atoms, 16 k-points): from 5.5 min (bands at 3 k-points) to 8.8 min (bands at 9 k-points) on 32 vCPUs (AMD EPYC), summing to 23 min.", "Our DFT code, HSE06 single point (28 atoms, 16 k-points): 3.8 min on 32 vCPUs (AMD EPYC).", "Our DFT code, r²SCAN single point with band energies (28 atoms, 30 k-points, bands at 4 k-points): 14 s on 16 vCPUs (AMD EPYC).", "Our DFT code, r²SCAN DFPT permittivity and Born charges with their ground state (28 atoms, 18 k-points): 17 min on 16 vCPUs (AMD EPYC).", "Our DFT code, r²SCAN DFPT Γ-point phonons with their ground state (28 atoms, 18 k-points): 2.8 h on 16 vCPUs (AMD EPYC).", "pydefect, finite-size charge corrections, 10 runs: 2 to 4 s each on 4 vCPUs (AMD EPYC), summing to 33 s.", "Its runs, timed or not, include those on the perfect crystal, and any on an element, but not those behind its hull of competing phases."]}}